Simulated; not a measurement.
{"formula": "Sr18La2MgRu9O40", "space_group": "C2/m", "property": "magnetic ground state among collinear orders", "method": {"name": "r²SCAN", "program": "dft", "known_error": "On oxides and halides that come out as metals without a U in our tests, it told rightly whether a magnet has a net moment or is an antiferromagnet in 25 of 44, and gave moments to 32 of 38 that have no magnetic order. Its competing phases and elements may have used any of our builds. Put on one zero, their energies agreed within 0.13 meV per atom in nine of ten, but about one magnetic run in fifty ended in another state."}, "notes": ["The moments are spins alone, and a site's is that within a sphere whose radius is about 0.4 of its atom's shortest bond. That holds only a third to three quarters of a 4d or 5d ion's spin.", "A label such as Ru1 counts that element's sites, in the structure's order.", "Without a U, r²SCAN can turn an insulating oxide or halide with moments into a metal.", "r²SCAN can give a metal moments that are too large, or that the real one lacks, and can choose the wrong order."], "caution": "Some of these results are doubtful; see the notes after them.", "structure": {"cell": {"a": 5.5, "b": 5.5, "c": 63.363, "beta": 90.02}, "sites": [["Sr", "4i", 0.0017, 0, 0.8712], ["Sr", "4i", 0.0001, 0, 0.5292], ["Sr", "4i", 0.001, 0, 0.7295], ["Sr", "4i", -0.0007, 0, 0.329], ["Sr", "4i", 0.0019, 0, 0.9291], ["Sr", "4i", 0.4994, 0, 0.3707], ["Sr", "4i", 0.5003, 0, 0.5709], ["Sr", "4i", 0.5012, 0, 0.7711], ["Sr", "4i", 0.4986, 0, 0.1704], ["La", "4i", 0.4899, 0, 0.0273], ["Mg", "2a", 0, 0, 0], ["Ru", "2d", 0, 0.5, 0.5], ["Ru", "4i", 0.0004, 0, 0.6001], ["Ru", "4i", -0.0013, 0, 0.1997], ["Ru", "4i", 0.5008, 0, 0.7002], ["Ru", "4i", 0.5017, 0, 0.9004], ["O", "4e", 0.25, 0.25, 0], ["O", "4f", 0.25, 0.25, 0.5], ["O", "4i", -0.0011, 0, 0.2321], ["O", "4i", -0.0006, 0, 0.3675], ["O", "4i", 0.0003, 0, 0.5677], ["O", "4i", -0.0014, 0, 0.1673], ["O", "4i", 0.012, 0, 0.034], ["O", "4i", 0.501, 0, 0.7326], ["O", "4i", 0.5016, 0, 0.8681], ["O", "4i", 0.4993, 0, 0.3322], ["O", "4i", 0.5001, 0, 0.5324], ["O", "4i", 0.5013, 0, 0.9332], ["O", "8j", 0.2519, 0.2502, 0.9002], ["O", "8j", 0.2513, 0.25, 0.8003], ["O", "8j", 0.2496, 0.25, 0.3999], ["O", "8j", 0.2508, 0.25, 0.7002]], "relaxed_in": "r²SCAN", "starting_structure": "a calculated one from the Materials Project"}, "values": {"magnetic_order": "ferromagnetic", "kind_of_order_is_decided_in_this_method": false, "net_moment_μB_per_formula_unit": 18.0, "magnetisation_T": 0.22, "site_moments_μB": {"Ru1": 1.09, "Ru2": 1.09, "Ru3": 1.09, "Ru4": 1.09, "Ru5": 1.09, "O2": 0.2, "O3": 0.04, "O4": 0.04, "O5": 0.04, "O6": 0.04, "O8": 0.04, "O9": 0.03, "O10": 0.04, "O11": 0.04, "O12": 0.03, "O13": 0.21, "O14": 0.2, "O15": 0.2, "O16": 0.2}, "spin_polarisation_at_fermi_level_percent": -99, "whole_band_gap_of_the_insulating_spin_eV": 0.23, "list_of_orders": [{"order": "spins opposed in none of the Ru1–Ru1 pairs at 3.89 Å, none of the Ru2–Ru2 pairs at 3.89 Å, none of the Ru3–Ru3 pairs at 3.89 Å, none of the Ru3–Ru4 pairs at 6.92 Å, none of the Ru1–Ru2 pairs at 6.92 Å, none of the Ru2–Ru4 pairs at 6.92 Å, none of the Ru3–Ru5 pairs at 6.92 Å and all of the Ru5–Ru5 pairs at 12.62 Å", "energy_meV_per_magnetic_atom": 0.0}, {"order": "parallel spins", "energy_meV_per_magnetic_atom": 0}, {"order": "spins opposed in none of the Ru1–Ru1 pairs at 3.89 Å, none of the Ru2–Ru2 pairs at 3.89 Å, none of the Ru3–Ru3 pairs at 3.89 Å, none of the Ru3–Ru4 pairs at 6.92 Å, none of the Ru1–Ru2 pairs at 6.92 Å, half of the Ru2–Ru4 pairs at 6.92 Å, none of the Ru3–Ru5 pairs at 6.92 Å and all of the Ru5–Ru5 pairs at 12.62 Å", "energy_meV_per_magnetic_atom": 0.2}, {"order": "spins opposed in all of the Ru1–Ru1 pairs at 3.89 Å, all of the Ru2–Ru2 pairs at 3.89 Å, all of the Ru3–Ru3 pairs at 3.89 Å, half of the Ru3–Ru4 pairs at 6.92 Å, half of the Ru1–Ru2 pairs at 6.92 Å, half of the Ru2–Ru4 pairs at 6.92 Å, half of the Ru3–Ru5 pairs at 6.92 Å and none of the Ru5–Ru5 pairs at 12.62 Å (0.7 μB on Ru)", "energy_meV_per_magnetic_atom": 129}]}, "ground_state": {"method": "r²SCAN", "program": "dft", "energy_above_hull_meV_per_atom": 16}, "notes_on_the_results": {"notes": ["By their coarse meshes of k-points, the list's energies can be several meV off.", "The polarisation is averaged over about 0.1 eV, and is negative since it favours the minority spin.", "The magnetic order is undecided, since the lowest states are too close to rank with confidence. One of them has opposed spins and no net moment, and the values are for another. The pairs that O bridges at over 140° are Ru–O–Ru at 3.89 Å (179 to 180°).", "This is the lowest state found from 67 collinear starts. The list's distances and energies, per Ru, are from rougher runs with fewer k-points, on the structure relaxed from parallel spins. With the two compared states relaxed and with the full k-points, the best other state lies within 0.1 meV per Ru of it. The list leaves out further states, from +0.2 up.", "It is a half-metal, with its gap in the majority spin.", "The ground state leaves out spin–orbit coupling, which is strong on Ru, and can change or remove the moments, and with them the order and any gap."]}}